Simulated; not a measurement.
{"formula": "YSi2", "space_group": "P6/mmm", "property": "surface energy and work function", "of": {"face": "(0 0 0 1)", "terminations": ["2 Si, with Y at 2.00 Å beneath it as cut", "Y, with 2 Si at 2.00 Å beneath it as cut"]}, "method": {"name": "r²SCAN on a slab", "program": "dft", "known_error": "In our r²SCAN tests, work functions were 0.2 eV too low on average and up to 0.7 (37 faces of 16 crystals), and five elements' mean surface energies within 21% of measurement; compounds' are untested."}, "notes": ["The surface stress is rough: in our test on one face of a metal, it went from 0.8 to 1.9 N/m with the mesh and the thickness.", "The cut breaks 41.9 Y–Si (3.08 Å) bonds per nm², for the two new faces together.", "The slab's two sides differ, so its energy and stress are their means, and any pair of numbers is in the order of the terminations.", "The slab is bare and stoichiometric. A learned potential (PET-OMat) chose its cut and starting positions, from which r²SCAN relaxed it, with its middle held. A reconstruction may have been missed, and no other thickness was tried.", "The remaining notes are on the crystal's structure and ground state.", "A real form can lie above another if it is made at high pressure or temperature. DFT can also misrank two forms, as r²SCAN puts rutile above anatase, and hcp Co above bcc."], "structure": {"cell": {"a": 4.066, "c": 4.002}, "sites": [["Y", "1a", 0, 0, 0], ["Si", "2d", "1/3", "2/3", 0.5]], "relaxed_in": "r²SCAN", "starting_structure": "a calculated one from the Materials Project", "slab": {"atoms": 12, "thickness_A": 16.0, "surface_cell": {"a": 4.07, "b": 4.07, "gamma": 120.0}}}, "values": {"mean_surface_energy_J_per_m2": 1.37, "work_function_eV": [4.43, 3.64], "mean_tensile_surface_stress_averaged_over_directions_N_per_m": 1.7, "outer_atoms_move_out_from_slab_middle_A": [{"Si": 0.13}, {"Y": -0.2}]}, "measured": ["Measured on YSi2 (phase not stated): work function 3.2 eV (thermionic emission).", "Measured on YSi2 (phase not stated): work function 3.26 eV.", "Measured on YSi2 (phase not stated): work function 3 eV.", "Measured on YSi2 (phase not stated): work function 3.48 eV (thermionic emission)."], "ground_state": {"method": "r²SCAN", "program": "dft", "energy_above_hull_meV_per_atom": 96, "magnetic_order": "none"}, "notes_on_the_results": {"notes": ["Another cut of this face gives 1.17 J/m².", "The remaining notes are on the crystal's structure and ground state.", "Another structure of this formula, one from the Materials Project in space group I4_1/amd, lies 17 meV per atom below the crystal."]}, "run_times": {"this_property": ["The learned potential PET-OMat, first guess at the structure, which DFT may not use (3 atoms): 7 s on 4 vCPUs (Intel Xeon).", "The learned potential PET-OMat, screening and relaxations of candidate slabs, 3 runs (at most 112 atoms): from 21 s (1 face) to 2.8 min (12 faces) on 16 vCPUs (AMD EPYC), summing to 3.5 min.", "r²SCAN relaxation in a fixed cell (18 atoms, 81 k-points, cell with vacuum, 4 steps): 3 s on one H100 GPU.", "r²SCAN relaxation in a fixed cell, 3 runs (cell with vacuum): from 8 s (12 atoms, 81 k-points, 4 steps) to 17 s (24 atoms, 54 k-points, 4 steps) on 16 vCPUs (AMD EPYC), summing to 34 s.", "r²SCAN single point, 4 runs: from 8 s (6 atoms, 1,904 k-points) to 18 s (24 atoms, 112 k-points, cell with vacuum) on 16 vCPUs (AMD EPYC), summing to 51 s.", "r²SCAN single point, 4 runs: from 6 s (3 atoms, 3,332 k-points) to 41 s (3 atoms, 4,900 k-points) on 4 vCPUs, summing to 82 s.", "Together these used 85 vCPU-minutes and 3 s of an H100.", "These runs were for 4 cuts of its faces together."]}}